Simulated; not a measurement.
{"formula": "Mg3SnCl8", "space_group": "R-3m", "property": "effective masses", "method": {"name": "r²SCAN+rVV10 without spin–orbit coupling or phonons, as the bare bands' conductivity masses, averaged over each edge's carriers at 300 K", "program": "The DFT code and BoltzTraP2 26.3.1", "known_error": "In our tests against HSE06 with spin–orbit coupling, r²SCAN's mean masses were 8% off for the electrons of 12 semiconductors and 13% off for the holes of nine, which were mostly too light."}, "notes": ["A carrier's mass is the harmonic mean over directions.", "The distance to the next band is the least at one k-point, among the states within 0.1 eV of the edge.", "Spin–orbit coupling on its heavy atoms can change the masses markedly.", "Coordinates of k are in the reciprocal axes of the conventional cell.", "The remaining notes are on the crystal's structure and ground state.", "The gap of a halide in r²SCAN+rVV10 is typically 25 to 35% too narrow, by our tests."], "values": {"electron_mass_mₑ": 0.85, "electron_masses_by_direction_mₑ": {"in the ab plane": 0.58, "along c": 16}, "electron_density_of_states_mass_mₑ": 1.6, "effective_density_of_conduction_states_at_300_K_per_cm3": 5.1e+19, "conduction_bottom_at": "Γ", "distance_to_the_next_conduction_band_eV": 0.65, "hole_mass_mₑ": 1.6, "hole_masses_by_direction_mₑ": {"in the ab plane": 1.2, "along c": 7.5}, "hole_density_of_states_mass_mₑ": 7.1, "effective_density_of_valence_states_at_300_K_per_cm3": 4.7e+20, "valence_top_at": "near k = (0.38, 0.38, 0)", "distance_to_the_next_valence_band_eV": 1.87}, "structure": {"cell": {"a": 7.61, "c": 17.372}, "sites": [["Mg", "9d", 0.5, 0, 0.5], ["Sn", "3b", 0, 0, 0.5], ["Cl", "6c", 0, 0, 0.2457], ["Cl", "18h", 0.1505, 0.8495, 0.087]], "relaxed_in": "r²SCAN+rVV10", "starting_structure": "a calculated one from the Alexandria database"}, "ground_state": {"method": "r²SCAN+rVV10", "program": "dft", "energy_above_hull_meV_per_atom": 62, "magnetic_order": "none"}, "notes_on_the_results": {"notes": ["The remaining notes are on the crystal's structure and ground state.", "The crystal's relaxation began in space group C2/m with 12 atoms in the primitive cell, and ended within 0.03 Å of the higher symmetry of space group R-3m."]}, "run_times": {"this_property": ["r²SCAN+rVV10 single point with band energies, 2 runs (12 atoms, 50 k-points): 9 s (bands at 1 k-point) and 19 s (bands at 32 k-points) on 4 vCPUs (Intel Xeon).", "r²SCAN+rVV10 single point with band energies, 4 runs (12 atoms, 50 k-points): from 17 s to 26 s (both of those: bands at 320 k-points) on 16 vCPUs (Intel Xeon), summing to 88 s.", "BoltzTraP2, band interpolation and Boltzmann transport (12 atoms, 2 bands, 449 irreducible k-points): 3 s on 4 vCPUs (AMD EPYC).", "Together these used 26 vCPU-minutes."]}}